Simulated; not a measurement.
{"formula": "BaSr5Au6", "space_group": "Cmmm", "property": "orbital make-up of the electronic states", "method": {"name": "r²SCAN, with Löwdin's projections of the states", "program": "our DFT code", "known_error": "In our tests on 61 crystals, our DFT code and VASP agreed within 0.05 eV on a centre and 1 point on a share nine times in ten, but another choice of orbitals often changes a share by 10 to 60% of itself, and typically moves a centre by 0.1 eV, or by 0.3 for an early metal's d and 0.7 for a metal's p."}, "notes": ["Our DFT code projects the states on free atoms' orbitals, made orthogonal by Löwdin's method, and our own script averages over energy, so counts and shares are approximate.", "A shell's centre is the mean energy of the middle 80% of its filled states, over all its element's atoms, and its marks are the means around their 10% and 90% points. Its count includes its share of the bonds, so a formally empty shell has one too.", "Energies are from the Fermi level, and states are counted down to −12 eV, or −17 for Ba 5p. A shell may have gaps between its marks, so its centre is a mean and needn't be a level. Weight in a distant band can pull a mark far out, and the centre too.", "Densities of states are of both spins, and are converged to about 5%, except beside narrow peaks and in dips. Those at the Fermi level are averaged over about 0.1 eV, so beside a steep edge they take in its tail.", "The rest of the states lies in shells that aren't named, such as most elements' outer s, or in no orbital, as between the atoms. Most metals' empty p shells aren't projected on, so their neighbours' counts and shares take in part of that weight.", "The empty d shells of Ba and Sr are projected on for the shares, and not for the counts.", "The d shells of Ba and Sr are wide enough to take in part of the neighbours' states, so their weight at the Fermi level can be too high.", "These states are calculated without spin–orbit coupling, which would split Au 5d and Ba 5p."], "values": {"filled_shells": {"Ba 5p": {"electrons_per_atom": 6.0, "centre_eV": -14.11, "lower_mark_eV": -14.2, "upper_mark_eV": -14.0}, "Au 5d": {"electrons_per_atom": 9.9, "centre_eV": -4.62, "lower_mark_eV": -5.0, "upper_mark_eV": -4.1}}, "states_at_the_fermi_level_per_eV_per_atom": 0.66, "mean_states_per_eV_per_atom_in_ranges_from_the_fermi_level": {"−1.5 to 0 eV": 0.32, "−0.3 to 0 eV": 0.64, "0 to 0.3 eV": 0.74, "0 to 1.5 eV": 0.61}, "shares_at_the_fermi_level_percent": {"Sr 4d": 50, "Ba 5d": 13, "Au 5d": 4, "the rest": 33}, "states_at_the_fermi_level_per_eV_per_atom_of_its_element": {"Ba 5d": 1.02, "Sr 4d": 0.79, "Au 5d": 0.049}}, "structure": {"cell": {"a": 5.431, "b": 16.291, "c": 7.665}, "sites": [["Ba", "2a", 0, 0, 0], ["Sr", "2d", 0, 0, 0.5], ["Sr", "4i", 0, 0.3327, 0], ["Sr", "4j", 0, 0.3327, 0.5], ["Au", "4l", 0, 0.5, 0.2605], ["Au", "8n", 0, 0.1699, 0.2536]], "relaxed_in": "r²SCAN", "starting_structure": "a calculated one from the Alexandria database"}, "ground_state": {"method": "r²SCAN", "program": "our DFT code", "energy_above_hull_meV_per_atom": 58, "magnetic_order": "none"}, "notes_on_the_results": {"notes": ["Within 1.5 eV of the Fermi level the density of states, per eV and atom and averaged over about 0.1 eV, is highest (0.75) at +0.15 eV. Within 1.5 eV of the Fermi level it is lowest (0.086) at the lower end of that range."]}, "run_times": {"this_property": ["Our DFT code, r²SCAN single point with density of states, 2 runs (12 atoms, 245 k-points, 1,521-point k-mesh for the density of states): 56 to 62 s each on 16 vCPUs (AMD EPYC).", "Of these, the runs added for the analysis of the shells (methods run: r²SCAN) used 17 vCPU-minutes.", "Of these, the runs added for the analysis of the Fermi level (methods run: r²SCAN) used 15 vCPU-minutes.", "A calculation may also rest on runs that weren't added for it."]}}